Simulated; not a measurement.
{"formula": "Sr6CaSn(BO3)6", "space_group": "R-3", "property": "electric field gradients and quadrupole couplings", "method": {"name": "r²SCAN", "program": "dft", "known_error": "In our tests on 74 crystals, 83 quadrupole couplings of various elements lay typically 10% from the measured ones, and within 25% four times in five, though small ones can be far off."}, "notes": ["The gradients are for atoms at rest. Vzz is the tensor's principal value of largest size. A coupling is the size of eQVzz/h, for the isotope's tabulated quadrupole moment Q (Stone, IAEA, INDC(NDS)-0833, 2021). A site's number counts its element's sites in the structure's order.", "Spin–orbit coupling is left out, which can move the gradients at and beside Sn. In our tests it moved some heavy elements' by next to nothing, and Bi's in Bi₂Se₃ by over half.", "The remaining notes are on the crystal's structure and ground state.", "The gap in r²SCAN is typically 20 to 30% too narrow, by our tests."], "values": {"sites": {"Sr": {"Vzz_1e21_V_per_m2": 6.69, "asymmetry": 0.73, "isotope": "87Sr", "quadrupole_coupling_size_MHz": 49.4, "highest_NQR_line_MHz": 7.86}, "Ca": {"Vzz_1e21_V_per_m2": -1.68, "asymmetry": 0.0, "isotope": "43Ca", "quadrupole_coupling_size_MHz": 1.66, "highest_NQR_line_MHz": 0.356}, "Sn": {"Vzz_1e21_V_per_m2": 2.62, "asymmetry": 0.0}, "B": {"Vzz_1e21_V_per_m2": 2.65, "asymmetry": 0.36, "Vzz_axis": "at 89° to its shortest bond (to O)", "isotope": "11B", "quadrupole_coupling_size_MHz": 2.6, "highest_NQR_line_MHz": 1.33}, "O1": {"Vzz_1e21_V_per_m2": -5.72, "asymmetry": 0.52, "isotope": "17O", "quadrupole_coupling_size_MHz": 3.54, "highest_NQR_line_MHz": 1.01}, "O2": {"Vzz_1e21_V_per_m2": -6.09, "asymmetry": 0.62, "isotope": "17O", "quadrupole_coupling_size_MHz": 3.77, "highest_NQR_line_MHz": 1.06}, "O3": {"Vzz_1e21_V_per_m2": 7.46, "asymmetry": 0.69, "isotope": "17O", "quadrupole_coupling_size_MHz": 4.62, "highest_NQR_line_MHz": 1.29}}}, "structure": {"cell": {"a": 12.311, "c": 9.202}, "sites": [["Sr", "18f", 0.034, 0.4659, 0.3077], ["Ca", "3a", 0, 0, 0], ["Sn", "3b", 0, 0, 0.5], ["B", "18f", 0.0575, 0.193, 0.2402], ["O", "18f", 0.0092, 0.2637, 0.1881], ["O", "18f", 0.031, 0.8676, 0.1598], ["O", "18f", 0.0362, 0.1586, 0.388]], "relaxed_in": "r²SCAN", "starting_structure": "a calculated one from the Materials Cloud three-dimensional crystals database, as copied in the data set Massive Atomic Diversity"}, "ground_state": {"method": "r²SCAN", "program": "dft", "energy_above_hull_meV_per_atom": 0, "magnetic_order": "none"}, "notes_on_the_results": {"notes": ["By Löwdin's projections, B's p orbital along the axis of Vzz holds 0.55 electrons, and the two across it 0.65 each on average. These counts move charge from anions to cations, so they compare only between sites with like neighbours, and to about 0.03 electron. So small an imbalance says little about the gradient."]}, "run_times": {"this_property": ["r²SCAN single point with electric field gradients (32 atoms, 100 k-points): 6 s on 16 vCPUs (AMD EPYC).", "r²SCAN single point (32 atoms, 100 k-points): 12 s on 16 vCPUs (AMD EPYC).", "Together these used 4.8 vCPU-minutes."]}}